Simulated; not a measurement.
{"formula": "CuNi2F6", "space_group": "P4_2/mnm", "property": "band gap", "method": {"name": "HSE06, without phonons or spin–orbit coupling", "program": "dft", "known_error": "In our tests on 44 magnetic insulators of 3d metals, HSE06 missed the measured gap, mostly an edge of absorption, by 0.7 eV on average, and was usually too wide."}, "notes": ["Excitations within a partly filled d shell can absorb light far below this gap.", "The remaining notes are on the crystal's structure and ground state.", "r²SCAN+U can choose the wrong magnetic order, or give one to a crystal that really has none."], "structure": {"cell": {"a": 4.604, "c": 9.433}, "sites": [["Cu", "2a", 0, 0, 0], ["Ni", "4e", 0, 0, 0.3328], ["F", "4f", 0.2962, 0.2962, 0], ["F", "8j", 0.3015, 0.3015, 0.3292]], "relaxed_in": "r²SCAN+U (U = 2.4 eV on Ni)", "starting_structure": "a calculated one from the Alexandria database"}, "values": {"band_gap_eV": 3.97, "gap_type": "indirect", "valence_top_at": "X", "conduction_bottom_at": "M", "least_direct_gap_eV": 4.15, "least_direct_gap_at": "M", "sizes_of_the_largest_moments_within_atomic_spheres_μB": {"Ni": 1.75, "Cu": 0.84}}, "ground_state": {"method": "r²SCAN+U", "program": "dft", "energy_above_hull_meV_per_atom": 20, "band_gap_eV": 0.88, "magnetic_order": "antiferromagnetic"}, "run_times": {"this_property": ["HSE06 single point with band energies (18 atoms, 75 k-points, bands at 5 k-points, spin-polarised): 66 s on 16 vCPUs (AMD EPYC)."]}}